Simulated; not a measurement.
{"formula": "MnHfN2", "space_group": "I4_1/amd", "property": "band gap", "method": {"name": "HSE06, without phonons or spin–orbit coupling", "program": "dft", "known_error": "In our tests HSE06 left no gap in two magnets that are measured to have one of about 1 eV or more."}, "notes": ["The calculation keeps the crystal's symmetry, so it could miss a gap that needs orbitals or charges to order, or atoms to pair.", "The remaining notes are on the crystal's structure and ground state.", "r²SCAN can give a metal moments that are too large, or that the real one lacks, and can choose the wrong order."], "caution": "The crystal's structure or ground state is in some doubt; see the notes after the results.", "structure": {"origin_choice": 2, "cell": {"a": 4.38, "c": 9.415}, "sites": [["Mn", "4a", 0, 0.75, 0.125], ["Hf", "4b", 0, 0.25, 0.375], ["N", "8e", 0, 0.25, 0.1388]], "relaxed_in": "r²SCAN", "starting_structure": "a calculated one from the Alexandria database"}, "values": {"band_gap_eV": 0.0}, "ground_state": {"method": "r²SCAN", "program": "dft", "energy_above_hull_meV_per_atom": 6, "band_gap_eV": 0.0, "band_gap_with_spin_orbit_eV": 0.0, "magnetic_order": "ferromagnetic"}, "notes_on_the_results": {"notes": ["Neither spin has a gap at the Fermi level in HSE06.", "The remaining notes are on the crystal's structure and ground state.", "The gap depends on the magnetic order: on the k-points of the final runs in r²SCAN, an order with opposed spins at +13.7 meV per Mn has a gap of about 0.5 eV, where the given order has none."]}, "run_times": {"this_property": ["HSE06 single point with band energies, 2 runs (8 atoms, 6×6×6 k-mesh, bands at 1 k-point, spin-polarised): 24 to 26 s each on 16 vCPUs (AMD EPYC).", "PBEsol+U single point, 2 runs (8 atoms, 32 k-points, spin-polarised): 5 to 7 s each on 4 vCPUs (AMD EPYC).", "PBEsol+U search for the lowest filling of the orbitals (8 atoms, 32 k-points, spin-polarised, light settings): 11 s on 4 vCPUs (AMD EPYC).", "Together these used 15 vCPU-minutes."]}}